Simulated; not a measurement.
{"series": "dissociative adsorption, as the reaction changes (crystal: Si; face: (001)-2×1; cover of the other sites: H; at the two atoms of one dimer (bare Si and bare C))", "what_changes": "the reaction", "about": "These values are gathered from the members' own records, and the series may have further members that aren't given here. A pair of members is compared in the methods that have both. The methods disagree on it if two put it in opposite orders, each by more than any stated margin, and it's otherwise too close to tell if one is within that margin. Signs are counted likewise. A percentage is null where the mean size is within the margin. Agreement between methods doesn't show that they're right.", "quantities": [{"quantity": "the barrier from the lowest earlier minimum on the surface to the saddle, in eV", "methods_and_checks": [{"for": ["B₂H₆(g) → BH₃* + BH₃(g)", "Ge₂H₆(g) → GeH₃* + GeH₃*", "SiH₂Cl₂(g) → SiH₂Cl* + Cl*", "Si₂H₆(g) → SiH₃* + SiH₃*"], "about": "Plane-wave PAW DFT on slabs in the DFT code, with no zero-point terms. A learned potential proposed the structures, r²SCAN+rVV10 converged them, and any other method is a single point on those. This sort of step missed our check against measurements. Against 3 measured activation energies of hydrides' and HCl's sticking on Si(001) and Ge(001), with zero-point terms added and the lowest of our mechanisms for each, r²SCAN+rVV10 was off by 0.33 eV on average (98% of their mean size), and too low in each. On the same structures the error was 0.26 eV (77%) in HSE06-D3(BJ), 0.21 eV (62%) in rev-vdW-DF2, 0.19 eV (57%) in RPBE. An apparent activation energy of sticking is only a rough measure of the saddle's energy from the gas. RPBE has no dispersion term, so can put a state that dispersion binds, as it does a large adsorbed molecule, far too high. The methods' agreement is therefore also counted without it. A value “on a cluster” is a hybrid's on the slab, corrected to the named method on a cluster that is cut from it, and so isn't independent of that hybrid's."}, {"for": ["SiHCl₃(g) → SiHCl₂* + Cl*"], "about": "Plane-wave PAW DFT on slabs in the DFT code, with no zero-point terms. A learned potential proposed the structures, r²SCAN+rVV10 converged them, and any other method is a single point on those. This sort of step missed our check against measurements. Against 3 measured activation energies of hydrides' and HCl's sticking on Si(001) and Ge(001), with zero-point terms added and the lowest of our mechanisms for each, r²SCAN+rVV10 was off by 0.33 eV on average (98% of their mean size), and too low in each. On the same structures the error was 0.26 eV (77%) in HSE06-D3(BJ), 0.21 eV (62%) in rev-vdW-DF2, 0.19 eV (57%) in RPBE. An apparent activation energy of sticking is only a rough measure of the saddle's energy from the gas. RPBE has no dispersion term, so can put a state that dispersion binds, as it does a large adsorbed molecule, far too high. The methods' agreement is therefore also counted without it."}], "members": [{"member": "B₂H₆(g) → BH₃* + BH₃(g)", "note": "Only a part of the step has a saddle."}, {"member": "Ge₂H₆(g) → GeH₃* + GeH₃*", "note": "Its own record lists a doubt. Its reaction energy is for the product in which GeH₃ goes to the C atom and GeH₃ to the Si atom, and its other values are for a path on which GeH₃ goes to the Si atom and GeH₃ to the C atom.", "r²SCAN+rVV10": 0.57, "CCSD(T) on a cluster": 0.66, "HSE06-D3(BJ)": 0.51, "rev-vdW-DF2": 0.5, "RPBE": 0.74, "ωB97M-V": 0.61}, {"member": "SiHCl₃(g) → SiHCl₂* + Cl*", "r²SCAN+rVV10": 0.26, "HSE06-D3(BJ)": 0.14, "rev-vdW-DF2": 0.24, "RPBE": 0.41, "ωB97M-V": 0.22}, {"member": "SiH₂Cl₂(g) → SiH₂Cl* + Cl*", "r²SCAN+rVV10": 0.08, "CCSD(T) on a cluster": 0.19, "HSE06-D3(BJ)": 0.03, "rev-vdW-DF2": 0.09, "RPBE": 0.14, "ωB97M-V": 0.08}, {"member": "Si₂H₆(g) → SiH₃* + SiH₃*", "r²SCAN+rVV10": 0.49, "CCSD(T) on a cluster": 0.68, "HSE06-D3(BJ)": 0.41, "rev-vdW-DF2": 0.5, "RPBE": 0.57, "ωB97M-V": 0.58}], "agreement": {"margin": 0.03, "all methods but CCSD(T) on a cluster and RPBE": {"on_each_member's_sign": {"agree": 3, "disagree": 0, "too_close_to_tell": 1}, "on_each_pair's_order": {"agree": 5, "disagree": 0, "too_close_to_tell": 1}}, "all methods": {"on_each_member's_sign": {"agree": 3, "disagree": 0, "too_close_to_tell": 1}, "on_each_pair's_order": {"agree": 5, "disagree": 0, "too_close_to_tell": 1}}, "HSE06-D3(BJ) against r²SCAN+rVV10": {"on_each_member's_sign": {"agree": 3, "disagree": 0, "too_close_to_tell": 1}, "on_each_pair's_order": {"agree": 6, "disagree": 0}, "mean_difference": -0.0775, "mean_absolute_difference_as_percent_of_the_mean_size": 22.1, "mean_absolute_difference_in_changes_between_members_as_percent_of_their_mean_size": 13.5}, "rev-vdW-DF2 against r²SCAN+rVV10": {"on_each_member's_sign": {"agree": 4, "disagree": 0}, "on_each_pair's_order": {"agree": 5, "disagree": 0, "too_close_to_tell": 1}, "mean_difference": -0.0175, "mean_absolute_difference_as_percent_of_the_mean_size": 7.9, "mean_absolute_difference_in_changes_between_members_as_percent_of_their_mean_size": 15.9}, "ωB97M-V against r²SCAN+rVV10": {"on_each_member's_sign": {"agree": 4, "disagree": 0}, "on_each_pair's_order": {"agree": 5, "disagree": 0, "too_close_to_tell": 1}, "mean_difference": 0.0225, "mean_absolute_difference_as_percent_of_the_mean_size": 12.1, "mean_absolute_difference_in_changes_between_members_as_percent_of_their_mean_size": 25.3}, "RPBE against r²SCAN+rVV10": {"on_each_member's_sign": {"agree": 4, "disagree": 0}, "on_each_pair's_order": {"agree": 6, "disagree": 0}, "mean_difference": 0.115, "mean_absolute_difference_as_percent_of_the_mean_size": 32.9, "mean_absolute_difference_in_changes_between_members_as_percent_of_their_mean_size": 23.5}, "CCSD(T) on a cluster against r²SCAN+rVV10": {"on_each_member's_sign": {"agree": 3, "disagree": 0}, "on_each_pair's_order": {"agree": 2, "disagree": 0, "too_close_to_tell": 1}, "mean_difference": 0.13, "mean_absolute_difference_as_percent_of_the_mean_size": 34.2, "mean_absolute_difference_in_changes_between_members_as_percent_of_their_mean_size": 20.4}}}, {"quantity": "the largest rise on the whole way from the reactants to the products, any desorption included, in eV", "methods_and_checks": [{"for": ["B₂H₆(g) → BH₃* + BH₃(g)", "Ge₂H₆(g) → GeH₃* + GeH₃*", "SiH₂Cl₂(g) → SiH₂Cl* + Cl*", "Si₂H₆(g) → SiH₃* + SiH₃*"], "about": "Plane-wave PAW DFT on slabs in the DFT code, with no zero-point terms. A learned potential proposed the structures, r²SCAN+rVV10 converged them, and any other method is a single point on those. This sort of step missed our check against measurements. Against 3 measured activation energies of hydrides' and HCl's sticking on Si(001) and Ge(001), with zero-point terms added and the lowest of our mechanisms for each, r²SCAN+rVV10 was off by 0.33 eV on average (98% of their mean size), and too low in each. On the same structures the error was 0.26 eV (77%) in HSE06-D3(BJ), 0.21 eV (62%) in rev-vdW-DF2, 0.19 eV (57%) in RPBE. An apparent activation energy of sticking is only a rough measure of the saddle's energy from the gas. RPBE has no dispersion term, so can put a state that dispersion binds, as it does a large adsorbed molecule, far too high. The methods' agreement is therefore also counted without it. A value “on a cluster” is a hybrid's on the slab, corrected to the named method on a cluster that is cut from it, and so isn't independent of that hybrid's."}, {"for": ["SiHCl₃(g) → SiHCl₂* + Cl*"], "about": "Plane-wave PAW DFT on slabs in the DFT code, with no zero-point terms. A learned potential proposed the structures, r²SCAN+rVV10 converged them, and any other method is a single point on those. This sort of step missed our check against measurements. Against 3 measured activation energies of hydrides' and HCl's sticking on Si(001) and Ge(001), with zero-point terms added and the lowest of our mechanisms for each, r²SCAN+rVV10 was off by 0.33 eV on average (98% of their mean size), and too low in each. On the same structures the error was 0.26 eV (77%) in HSE06-D3(BJ), 0.21 eV (62%) in rev-vdW-DF2, 0.19 eV (57%) in RPBE. An apparent activation energy of sticking is only a rough measure of the saddle's energy from the gas. RPBE has no dispersion term, so can put a state that dispersion binds, as it does a large adsorbed molecule, far too high. The methods' agreement is therefore also counted without it."}], "members": [{"member": "B₂H₆(g) → BH₃* + BH₃(g)", "note": "Its own record lists a doubt.", "r²SCAN+rVV10": 0.6, "CCSD(T) on a cluster": 0.43, "HSE06-D3(BJ)": 0.64, "rev-vdW-DF2": 0.56, "RPBE": 0.39, "ωB97M-V": 0.46}, {"member": "Ge₂H₆(g) → GeH₃* + GeH₃*", "note": "Its own record lists a doubt. Its reaction energy is for the product in which GeH₃ goes to the C atom and GeH₃ to the Si atom, and its other values are for a path on which GeH₃ goes to the Si atom and GeH₃ to the C atom.", "r²SCAN+rVV10": 0.57, "CCSD(T) on a cluster": 0.66, "HSE06-D3(BJ)": 0.51, "rev-vdW-DF2": 0.5, "RPBE": 0.94, "ωB97M-V": 0.61}, {"member": "SiHCl₃(g) → SiHCl₂* + Cl*", "r²SCAN+rVV10": 0.26, "HSE06-D3(BJ)": 0.14, "rev-vdW-DF2": 0.24, "RPBE": 0.65, "ωB97M-V": 0.22}, {"member": "SiH₂Cl₂(g) → SiH₂Cl* + Cl*", "r²SCAN+rVV10": 0.08, "CCSD(T) on a cluster": 0.19, "HSE06-D3(BJ)": 0.07, "rev-vdW-DF2": 0.09, "RPBE": 0.34, "ωB97M-V": 0.08}, {"member": "Si₂H₆(g) → SiH₃* + SiH₃*", "r²SCAN+rVV10": 0.49, "CCSD(T) on a cluster": 0.68, "HSE06-D3(BJ)": 0.41, "rev-vdW-DF2": 0.5, "RPBE": 0.88, "ωB97M-V": 0.58}], "agreement": {"margin": 0.03, "all methods but CCSD(T) on a cluster and RPBE": {"on_each_member's_sign": {"agree": 5, "disagree": 0}, "on_each_pair's_order": {"agree": 7, "disagree": 2, "too_close_to_tell": 1}}, "all methods": {"on_each_member's_sign": {"agree": 5, "disagree": 0}, "on_each_pair's_order": {"agree": 6, "disagree": 3, "too_close_to_tell": 1}}, "HSE06-D3(BJ) against r²SCAN+rVV10": {"on_each_member's_sign": {"agree": 5, "disagree": 0}, "on_each_pair's_order": {"agree": 9, "disagree": 0, "too_close_to_tell": 1}, "mean_difference": -0.046, "mean_absolute_difference_as_percent_of_the_mean_size": 15.5, "mean_absolute_difference_in_changes_between_members_as_percent_of_their_mean_size": 28.9}, "rev-vdW-DF2 against r²SCAN+rVV10": {"on_each_member's_sign": {"agree": 5, "disagree": 0}, "on_each_pair's_order": {"agree": 8, "disagree": 0, "too_close_to_tell": 2}, "mean_difference": -0.022, "mean_absolute_difference_as_percent_of_the_mean_size": 7.5, "mean_absolute_difference_in_changes_between_members_as_percent_of_their_mean_size": 15.6}, "ωB97M-V against r²SCAN+rVV10": {"on_each_member's_sign": {"agree": 5, "disagree": 0}, "on_each_pair's_order": {"agree": 7, "disagree": 1, "too_close_to_tell": 2}, "mean_difference": -0.01, "mean_absolute_difference_as_percent_of_the_mean_size": 15.5, "mean_absolute_difference_in_changes_between_members_as_percent_of_their_mean_size": 40.0}, "RPBE against r²SCAN+rVV10": {"on_each_member's_sign": {"agree": 5, "disagree": 0}, "on_each_pair's_order": {"agree": 7, "disagree": 2, "too_close_to_tell": 1}, "mean_difference": 0.24, "mean_absolute_difference_as_percent_of_the_mean_size": 81.0, "mean_absolute_difference_in_changes_between_members_as_percent_of_their_mean_size": 98.5}, "CCSD(T) on a cluster against r²SCAN+rVV10": {"on_each_member's_sign": {"agree": 4, "disagree": 0}, "on_each_pair's_order": {"agree": 3, "disagree": 1, "too_close_to_tell": 2}, "mean_difference": 0.055, "mean_absolute_difference_as_percent_of_the_mean_size": 32.2, "mean_absolute_difference_in_changes_between_members_as_percent_of_their_mean_size": 67.1}}}, {"quantity": "the saddle's energy from the gas, in eV", "methods_and_checks": [{"for": ["B₂H₆(g) → BH₃* + BH₃(g)", "Ge₂H₆(g) → GeH₃* + GeH₃*", "SiH₂Cl₂(g) → SiH₂Cl* + Cl*", "Si₂H₆(g) → SiH₃* + SiH₃*"], "about": "Plane-wave PAW DFT on slabs in the DFT code, with no zero-point terms. A learned potential proposed the structures, r²SCAN+rVV10 converged them, and any other method is a single point on those. This sort of step missed our check against measurements. Against 3 measured activation energies of hydrides' and HCl's sticking on Si(001) and Ge(001), with zero-point terms added and the lowest of our mechanisms for each, r²SCAN+rVV10 was off by 0.33 eV on average (98% of their mean size), and too low in each. On the same structures the error was 0.26 eV (77%) in HSE06-D3(BJ), 0.21 eV (62%) in rev-vdW-DF2, 0.19 eV (57%) in RPBE. An apparent activation energy of sticking is only a rough measure of the saddle's energy from the gas. RPBE has no dispersion term, so can put a state that dispersion binds, as it does a large adsorbed molecule, far too high. The methods' agreement is therefore also counted without it. A value “on a cluster” is a hybrid's on the slab, corrected to the named method on a cluster that is cut from it, and so isn't independent of that hybrid's."}, {"for": ["SiHCl₃(g) → SiHCl₂* + Cl*"], "about": "Plane-wave PAW DFT on slabs in the DFT code, with no zero-point terms. A learned potential proposed the structures, r²SCAN+rVV10 converged them, and any other method is a single point on those. This sort of step missed our check against measurements. Against 3 measured activation energies of hydrides' and HCl's sticking on Si(001) and Ge(001), with zero-point terms added and the lowest of our mechanisms for each, r²SCAN+rVV10 was off by 0.33 eV on average (98% of their mean size), and too low in each. On the same structures the error was 0.26 eV (77%) in HSE06-D3(BJ), 0.21 eV (62%) in rev-vdW-DF2, 0.19 eV (57%) in RPBE. An apparent activation energy of sticking is only a rough measure of the saddle's energy from the gas. RPBE has no dispersion term, so can put a state that dispersion binds, as it does a large adsorbed molecule, far too high. The methods' agreement is therefore also counted without it."}], "members": [{"member": "B₂H₆(g) → BH₃* + BH₃(g)", "note": "Only a part of the step has a saddle."}, {"member": "Ge₂H₆(g) → GeH₃* + GeH₃*", "note": "Its own record lists a doubt. Its reaction energy is for the product in which GeH₃ goes to the C atom and GeH₃ to the Si atom, and its other values are for a path on which GeH₃ goes to the Si atom and GeH₃ to the C atom.", "r²SCAN+rVV10": 0.18, "CCSD(T) on a cluster": 0.32, "HSE06-D3(BJ)": -0.09, "rev-vdW-DF2": 0.11, "RPBE": 0.94, "ωB97M-V": 0.18}, {"member": "SiHCl₃(g) → SiHCl₂* + Cl*", "r²SCAN+rVV10": -0.13, "HSE06-D3(BJ)": -0.42, "rev-vdW-DF2": -0.16, "RPBE": 0.65, "ωB97M-V": -0.29}, {"member": "SiH₂Cl₂(g) → SiH₂Cl* + Cl*", "r²SCAN+rVV10": -0.32, "CCSD(T) on a cluster": -0.29, "HSE06-D3(BJ)": -0.57, "rev-vdW-DF2": -0.32, "RPBE": 0.29, "ωB97M-V": -0.46}, {"member": "Si₂H₆(g) → SiH₃* + SiH₃*", "r²SCAN+rVV10": 0.03, "CCSD(T) on a cluster": 0.12, "HSE06-D3(BJ)": -0.25, "rev-vdW-DF2": 0.03, "RPBE": 0.88, "ωB97M-V": -0.05}], "agreement": {"margin": 0.03, "all methods but CCSD(T) on a cluster and RPBE": {"on_each_member's_sign": {"agree": 2, "disagree": 1, "too_close_to_tell": 1}, "on_each_pair's_order": {"agree": 6, "disagree": 0}}, "all methods": {"on_each_member's_sign": {"agree": 0, "disagree": 4}, "on_each_pair's_order": {"agree": 6, "disagree": 0}}, "HSE06-D3(BJ) against r²SCAN+rVV10": {"on_each_member's_sign": {"agree": 2, "disagree": 1, "too_close_to_tell": 1}, "on_each_pair's_order": {"agree": 6, "disagree": 0}, "mean_difference": -0.272, "mean_absolute_difference_as_percent_of_the_mean_size": 165.2, "mean_absolute_difference_in_changes_between_members_as_percent_of_their_mean_size": 7.8}, "rev-vdW-DF2 against r²SCAN+rVV10": {"on_each_member's_sign": {"agree": 3, "disagree": 0, "too_close_to_tell": 1}, "on_each_pair's_order": {"agree": 6, "disagree": 0}, "mean_difference": -0.025, "mean_absolute_difference_as_percent_of_the_mean_size": 15.2, "mean_absolute_difference_in_changes_between_members_as_percent_of_their_mean_size": 14.5}, "ωB97M-V against r²SCAN+rVV10": {"on_each_member's_sign": {"agree": 3, "disagree": 0, "too_close_to_tell": 1}, "on_each_pair's_order": {"agree": 6, "disagree": 0}, "mean_difference": -0.095, "mean_absolute_difference_as_percent_of_the_mean_size": 57.6, "mean_absolute_difference_in_changes_between_members_as_percent_of_their_mean_size": 32.5}, "RPBE against r²SCAN+rVV10": {"on_each_member's_sign": {"agree": 1, "disagree": 2, "too_close_to_tell": 1}, "on_each_pair's_order": {"agree": 6, "disagree": 0}, "mean_difference": 0.75, "mean_absolute_difference_as_percent_of_the_mean_size": 454.5, "mean_absolute_difference_in_changes_between_members_as_percent_of_their_mean_size": 44.6}, "CCSD(T) on a cluster against r²SCAN+rVV10": {"on_each_member's_sign": {"agree": 2, "disagree": 0, "too_close_to_tell": 1}, "on_each_pair's_order": {"agree": 3, "disagree": 0}, "mean_difference": 0.0867, "mean_absolute_difference_as_percent_of_the_mean_size": 49.1, "mean_absolute_difference_in_changes_between_members_as_percent_of_their_mean_size": 22.0}}}, {"quantity": "the adsorption energy, in eV", "methods_and_checks": [{"for": ["B₂H₆(g) → BH₃* + BH₃(g)", "Ge₂H₆(g) → GeH₃* + GeH₃*", "SiH₂Cl₂(g) → SiH₂Cl* + Cl*", "Si₂H₆(g) → SiH₃* + SiH₃*"], "about": "Plane-wave PAW DFT on slabs in the DFT code, with no zero-point terms. A learned potential proposed the structures, r²SCAN+rVV10 converged them, and any other method is a single point on those. This sort of step missed our check against measurements. Against 3 measured activation energies of hydrides' and HCl's sticking on Si(001) and Ge(001), with zero-point terms added and the lowest of our mechanisms for each, r²SCAN+rVV10 was off by 0.33 eV on average (98% of their mean size), and too low in each. On the same structures the error was 0.26 eV (77%) in HSE06-D3(BJ), 0.21 eV (62%) in rev-vdW-DF2, 0.19 eV (57%) in RPBE. An apparent activation energy of sticking is only a rough measure of the saddle's energy from the gas. RPBE has no dispersion term, so can put a state that dispersion binds, as it does a large adsorbed molecule, far too high. The methods' agreement is therefore also counted without it. A value “on a cluster” is a hybrid's on the slab, corrected to the named method on a cluster that is cut from it, and so isn't independent of that hybrid's."}, {"for": ["SiHCl₃(g) → SiHCl₂* + Cl*"], "about": "Plane-wave PAW DFT on slabs in the DFT code, with no zero-point terms. A learned potential proposed the structures, r²SCAN+rVV10 converged them, and any other method is a single point on those. This sort of step missed our check against measurements. Against 3 measured activation energies of hydrides' and HCl's sticking on Si(001) and Ge(001), with zero-point terms added and the lowest of our mechanisms for each, r²SCAN+rVV10 was off by 0.33 eV on average (98% of their mean size), and too low in each. On the same structures the error was 0.26 eV (77%) in HSE06-D3(BJ), 0.21 eV (62%) in rev-vdW-DF2, 0.19 eV (57%) in RPBE. An apparent activation energy of sticking is only a rough measure of the saddle's energy from the gas. RPBE has no dispersion term, so can put a state that dispersion binds, as it does a large adsorbed molecule, far too high. The methods' agreement is therefore also counted without it."}], "members": [{"member": "B₂H₆(g) → BH₃* + BH₃(g)", "note": "Its own record lists a doubt.", "r²SCAN+rVV10": -0.24, "CCSD(T) on a cluster": -0.22, "HSE06-D3(BJ)": -0.33, "rev-vdW-DF2": -0.25, "RPBE": 0.12, "ωB97M-V": -0.29}, {"member": "Ge₂H₆(g) → GeH₃* + GeH₃*", "note": "Its own record lists a doubt. Its reaction energy is for the product in which GeH₃ goes to the C atom and GeH₃ to the Si atom, and its other values are for a path on which GeH₃ goes to the Si atom and GeH₃ to the C atom.", "r²SCAN+rVV10": -0.38, "CCSD(T) on a cluster": -0.34, "HSE06-D3(BJ)": -0.6, "rev-vdW-DF2": -0.39, "RPBE": 0.21, "ωB97M-V": -0.43}, {"member": "SiHCl₃(g) → SiHCl₂* + Cl*", "r²SCAN+rVV10": -0.39, "HSE06-D3(BJ)": -0.56, "rev-vdW-DF2": -0.39, "RPBE": 0.24, "ωB97M-V": -0.51}, {"member": "SiH₂Cl₂(g) → SiH₂Cl* + Cl*", "r²SCAN+rVV10": -0.4, "CCSD(T) on a cluster": -0.48, "HSE06-D3(BJ)": -0.6, "rev-vdW-DF2": -0.4, "RPBE": 0.34, "ωB97M-V": -0.54}, {"member": "Si₂H₆(g) → SiH₃* + SiH₃*", "r²SCAN+rVV10": -0.45, "CCSD(T) on a cluster": -0.56, "HSE06-D3(BJ)": -0.66, "rev-vdW-DF2": -0.46, "RPBE": 0.31, "ωB97M-V": -0.63}], "agreement": {"margin": 0.03, "all methods but CCSD(T) on a cluster and RPBE": {"on_each_member's_sign": {"agree": 5, "disagree": 0}, "on_each_pair's_order": {"agree": 7, "disagree": 1, "too_close_to_tell": 2}}, "all methods": {"on_each_member's_sign": {"agree": 0, "disagree": 5}, "on_each_pair's_order": {"agree": 0, "disagree": 9, "too_close_to_tell": 1}}, "HSE06-D3(BJ) against r²SCAN+rVV10": {"on_each_member's_sign": {"agree": 5, "disagree": 0}, "on_each_pair's_order": {"agree": 7, "disagree": 0, "too_close_to_tell": 3}, "mean_difference": -0.178, "mean_absolute_difference_as_percent_of_the_mean_size": 47.8, "mean_absolute_difference_in_changes_between_members_as_percent_of_their_mean_size": 68.2}, "rev-vdW-DF2 against r²SCAN+rVV10": {"on_each_member's_sign": {"agree": 5, "disagree": 0}, "on_each_pair's_order": {"agree": 7, "disagree": 0, "too_close_to_tell": 3}, "mean_difference": -0.006, "mean_absolute_difference_as_percent_of_the_mean_size": 1.6, "mean_absolute_difference_in_changes_between_members_as_percent_of_their_mean_size": 6.8}, "ωB97M-V against r²SCAN+rVV10": {"on_each_member's_sign": {"agree": 5, "disagree": 0}, "on_each_pair's_order": {"agree": 7, "disagree": 0, "too_close_to_tell": 3}, "mean_difference": -0.108, "mean_absolute_difference_as_percent_of_the_mean_size": 29.0, "mean_absolute_difference_in_changes_between_members_as_percent_of_their_mean_size": 79.5}, "RPBE against r²SCAN+rVV10": {"on_each_member's_sign": {"agree": 0, "disagree": 5}, "on_each_pair's_order": {"agree": 0, "disagree": 6, "too_close_to_tell": 4}, "mean_difference": 0.616, "mean_absolute_difference_as_percent_of_the_mean_size": 165.6, "mean_absolute_difference_in_changes_between_members_as_percent_of_their_mean_size": 215.9}, "CCSD(T) on a cluster against r²SCAN+rVV10": {"on_each_member's_sign": {"agree": 4, "disagree": 0}, "on_each_pair's_order": {"agree": 5, "disagree": 0, "too_close_to_tell": 1}, "mean_difference": -0.0325, "mean_absolute_difference_as_percent_of_the_mean_size": 17.0, "mean_absolute_difference_in_changes_between_members_as_percent_of_their_mean_size": 84.6}}}, {"quantity": "the reaction energy, in eV"}]}